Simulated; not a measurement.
{"formula": "Na2Mg3SnAs4", "space_group": "Cm", "property": "electric field gradients and quadrupole couplings", "method": {"name": "r²SCAN+rVV10", "program": "dft", "known_error": "In our tests on 74 crystals, 83 quadrupole couplings of various elements lay typically 10% from the measured ones, and within 25% four times in five, though small ones can be far off."}, "notes": ["The gradients are for atoms at rest. Vzz is the tensor's principal value of largest size. A coupling is the size of eQVzz/h, for the isotope's tabulated quadrupole moment Q (Stone, IAEA, INDC(NDS)-0833, 2021). A site's number counts its element's sites in the structure's order.", "Spin–orbit coupling is left out, which can move the gradients at and beside Sn. In our tests it moved some heavy elements' by next to nothing, and Bi's in Bi₂Se₃ by over half.", "The remaining notes are on the crystal's structure and ground state.", "The ground state's two gaps alone don't show whether spin–orbit coupling has inverted the bands."], "caution": "Some of these results are doubtful; see the notes after them.", "structure": {"cell": {"a": 16.443, "b": 4.339, "c": 7.544, "beta": 117.13}, "sites": [["Na", "2a", 0, 0, 0], ["Na", "2a", 0.4915, 0, 0.4863], ["Mg", "2a", 0.1606, 0, 0.8122], ["Mg", "2a", 0.2936, 0, 0.6114], ["Mg", "2a", 0.6608, 0, 0.3359], ["Sn", "2a", 0.8018, 0, 0.1446], ["As", "2a", 0.1118, 0, 0.44], ["As", "2a", 0.3585, 0, 0.0164], ["As", "2a", 0.6218, 0, 0.9543], ["As", "2a", 0.8609, 0, 0.5289]], "relaxed_in": "r²SCAN+rVV10", "starting_structure": "a calculated one, made by putting other elements into a structure from the Materials Project or the Crystallography Open Database and relaxing it with the learned potential PET-OMat"}, "values": {"sites": {"Na1": {"Vzz_1e21_V_per_m2": -0.36, "asymmetry": 0.05, "isotope": "23Na", "quadrupole_coupling_size_MHz": 0.902, "highest_NQR_line_MHz": 0.451}, "Na2": {"Vzz_1e21_V_per_m2": 0.48, "asymmetry": 0.05, "isotope": "23Na", "quadrupole_coupling_size_MHz": 1.22, "highest_NQR_line_MHz": 0.609}, "Mg1": {"Vzz_1e21_V_per_m2": 1.66, "asymmetry": 0.7, "isotope": "25Mg", "quadrupole_coupling_size_MHz": 7.99, "highest_NQR_line_MHz": 2.22}, "Mg2": {"Vzz_1e21_V_per_m2": 0.94, "asymmetry": 0.48, "isotope": "25Mg", "quadrupole_coupling_size_MHz": 4.52, "highest_NQR_line_MHz": 1.3}, "Mg3": {"Vzz_1e21_V_per_m2": 1.61, "asymmetry": 0.87, "isotope": "25Mg", "quadrupole_coupling_size_MHz": 7.73, "highest_NQR_line_MHz": 2.09}, "Sn": {"Vzz_1e21_V_per_m2": -6.98, "asymmetry": 0.92}, "As1": {"Vzz_1e21_V_per_m2": 3.69, "asymmetry": 0.19, "Vzz_axis": "towards a neighbouring Mg", "isotope": "75As", "quadrupole_coupling_size_MHz": 27.7, "highest_NQR_line_MHz": 14.0}, "As2": {"Vzz_1e21_V_per_m2": -20.9, "asymmetry": 0.74, "Vzz_axis": "at 86° to its shortest bond (to Sn)", "isotope": "75As", "quadrupole_coupling_size_MHz": 157, "highest_NQR_line_MHz": 85.5}, "As3": {"Vzz_1e21_V_per_m2": 22.4, "asymmetry": 0.02, "Vzz_axis": "towards a neighbouring Sn", "isotope": "75As", "quadrupole_coupling_size_MHz": 169, "highest_NQR_line_MHz": 84.3}, "As4": {"Vzz_1e21_V_per_m2": 21.9, "asymmetry": 0.17, "Vzz_axis": "towards a neighbouring Sn", "isotope": "75As", "quadrupole_coupling_size_MHz": 165, "highest_NQR_line_MHz": 82.9}}}, "ground_state": {"method": "r²SCAN+rVV10", "program": "dft", "energy_above_hull_meV_per_atom": 0, "magnetic_order": "none"}, "notes_on_the_results": {"notes": ["By Löwdin's projections, As2's p orbital along the axis of Vzz holds 1.69 electrons, and the two across it 1.24 each on average; As3's p orbital along the axis of Vzz holds 1.20 electrons, and the two across it 1.68 each on average; As4's p orbital along the axis of Vzz holds 1.18 electrons, and the two across it 1.66 each on average. These counts move charge from anions to cations, so they compare only between sites with like neighbours, and to about 0.03 electron. In our tests such counts followed large changes of a gradient, but not always those of about 10%.", "Where the asymmetry is near 1, Vzz's sign and axis say little.", "The remaining notes are on the crystal's structure and ground state.", "In r²SCAN+rVV10, a gap as narrow as this crystal's is often half the real one, or less."]}, "run_times": {"this_property": ["r²SCAN+rVV10 single point with electric field gradients (10 atoms, 160 k-points): 54 s on 4 vCPUs (Intel Xeon).", "r²SCAN+rVV10 single point (10 atoms, 160 k-points): 69 s on 4 vCPUs (Intel Xeon).", "Together these used 8.2 vCPU-minutes."]}}